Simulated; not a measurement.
{"material": "amorphous Ge₃₂As₂₉Se₃₉", "nominal_atomic_percent": {"As": 29.0, "Ge": 32.0, "Se": 39.0}, "how_its_cells_were_made": "A learned potential (a NEP) cooled 6 melts of about 100 atoms (starting temperature 1200 K) at 0.7 K/ps, under 0.3 GPa, and another, PET-MAD, annealed them. VASP, in r²SCAN+rVV10 without spin, then relaxed each glass's atoms and volume at 0 K. The melts were cooled under a load, which was chosen to bring six trial glasses near their measured densities. So fast a quench leaves more disorder than a real glass has, and the composition may really crystallise or unmix.", "cell": "Number 4 of 6. One cell's values scatter about the glass's.", "atoms_in_the_cell": {"As": 30, "Ge": 33, "Se": 40}, "structure": {"method": "A learned potential's quench, last relaxed in r²SCAN+rVV10 by our DFT code.", "cubic_cell_side_angstrom": 14.039, "positions_angstrom": {"As": [[2.81, 11.54, 11.81], [13.53, 13.0, 10.21], [6.87, 10.38, 0.09], [13.97, 8.15, 2.67], [7.01, 3.66, 4.5], [6.97, 5.94, 3.49], [9.08, 9.61, 11.24], [11.88, 8.07, 5.61], [7.06, 6.87, 6.56], [11.43, 10.34, 10.94], [10.52, 9.83, 0.81], [0.61, 0.3, 11.95], [12.48, 8.55, 9.62], [6.81, 11.45, 2.37], [1.85, 8.42, 10.58], [2.24, 11.7, 2.74], [5.91, 3.89, 7.58], [13.89, 7.11, 6.62], [8.91, 6.75, 4.87], [2.95, 13.95, 11.44], [10.82, 8.88, 7.79], [1.54, 10.69, 9.82], [9.08, 11.04, 13.3], [9.21, 7.24, 11.9], [11.77, 11.17, 7.54], [8.25, 6.79, 8.77], [4.99, 11.12, 10.7], [0.77, 5.95, 2.02], [5.0, 4.15, 9.8], [3.77, 11.38, 8.59]], "Ge": [[11.74, 0.7, 9.76], [5.11, 3.18, 0.45], [9.58, 12.16, 7.0], [13.68, 2.33, 1.58], [2.44, 6.55, 0.32], [1.16, 8.21, 4.84], [2.16, 7.66, 8.12], [12.8, 10.38, 5.47], [5.89, 1.47, 7.8], [8.35, 4.8, 1.84], [6.04, 6.34, 9.88], [5.32, 13.32, 1.77], [8.27, 4.42, 8.26], [5.22, 2.77, 3.01], [12.25, 9.55, 13.14], [0.08, 12.98, 3.07], [2.91, 13.67, 8.97], [1.23, 9.85, 1.39], [10.08, 1.48, 7.73], [12.04, 5.06, 7.77], [10.33, 3.45, 12.07], [5.71, 11.96, 6.87], [9.43, 7.74, 0.26], [2.91, 5.59, 3.26], [8.66, 0.93, 1.11], [6.5, 2.63, 11.22], [0.98, 3.55, 12.97], [12.97, 1.77, 5.24], [7.12, 9.23, 6.01], [4.26, 8.79, 10.66], [11.55, 6.87, 11.18], [7.7, 12.92, 5.31], [1.1, 4.85, 6.15]], "Se": [[1.93, 2.52, 0.87], [3.66, 0.96, 7.1], [8.69, 12.96, 2.69], [3.41, 7.39, 4.72], [7.75, 1.12, 6.22], [6.41, 0.59, 0.12], [13.6, 3.09, 7.2], [4.83, 7.88, 8.46], [4.46, 5.7, 1.38], [9.53, 13.36, 9.1], [8.79, 9.19, 4.34], [12.02, 4.63, 10.47], [11.01, 1.09, 12.03], [12.81, 3.42, 3.51], [2.15, 5.49, 12.26], [0.86, 0.43, 4.75], [7.2, 8.18, 1.01], [12.93, 0.1, 1.33], [9.97, 4.17, 6.58], [6.1, 0.54, 9.94], [3.05, 8.84, 0.2], [3.19, 12.82, 0.81], [10.39, 5.96, 1.53], [14.0, 11.03, 13.75], [1.16, 10.46, 5.66], [7.35, 4.14, 13.86], [0.9, 2.45, 10.88], [12.28, 11.49, 3.45], [12.83, 3.78, 13.93], [0.64, 13.6, 8.2], [8.86, 2.77, 3.1], [11.1, 0.4, 5.6], [5.04, 0.47, 3.79], [12.98, 7.29, 13.08], [3.28, 3.49, 4.27], [7.68, 10.58, 7.92], [5.07, 10.17, 5.33], [5.65, 7.37, 11.99], [8.73, 2.91, 10.07], [1.93, 5.23, 8.42]]}}, "density": {"method": "The volume that VASP's r²SCAN+rVV10 gave after the learned potential's quench.", "known_error": "It was about 4% under the measured density in 32 chalcogenide glasses and films.", "g_per_cm3": 4.68}, "thermal_conductivity": {"method": "Calculated by the harmonic theory of Allen and Feldman, in r²SCAN+rVV10 without spin, by our plane-wave PAW DFT code. That relaxed the cell's atoms again at its volume, to 0.003 eV/Å, and found its force constants by perturbation theory, at 300 eV and Γ. They were interpolated to 4×4×4 wavevectors, with the long-ranged forces of the Born charges. A mode's diffusivity sums its couplings to the others by the heat flux, and we gave that sum's delta function a Gaussian's standard deviation of 0.43 meV, which is four spacings of the lower half of the modes. The modes have Bose–Einstein statistics, and the structure is frozen at every temperature. Anharmonicity, the long free paths of sound waves, any electrons' heat and a film's interfaces are left out.", "known_error": "It usually reads low, and it failed its check on changes. For about 35 chalcogenide glasses and films at room temperature, it gave a median of about 0.75 of the measured value, and 0.6 to 1.15 for eight in ten. Most bulk selenides read about 0.7, as did Ge₂Sb₂Te₅, the best-measured film, while one laboratory's films and two Te-rich glasses mostly read high. It followed the changes among bulk Ge–Ga–Se glasses, but among like tellurides it did worse than assuming none. Other temperatures are unchecked, and many such glasses soften or crystallise below 600 K.", "at_300_k_w_per_m_k": 0.175, "along_x_y_and_z_at_300_k_w_per_m_k": [0.155, 0.227, 0.144], "by_temperature_w_per_m_k": {"100 K": 0.156, "150 K": 0.167, "200 K": 0.171, "250 K": 0.174, "300 K": 0.175, "400 K": 0.177, "500 K": 0.177, "600 K": 0.178}}, "dielectric_response": {"method": "Perturbation theory in r²SCAN+rVV10 by our DFT code, on one shifted k-point, with the ions' part from the harmonic modes at Γ. One soft mode can dominate that part in a cell.", "known_error": "These weren't checked against measurements, and defect levels in a quenched cell's gap can inflate them. In 99 chalcogenide cells the electronic constant was a median 6% above that of a method in VASP, and the static one 9%. In this cell, the program warned that the k-points may be too few for this response.", "electronic_dielectric_constant": 11.3, "static_dielectric_constant": 18.1, "mean_born_charges_e": {"As": -0.13, "Ge": 2.19, "Se": -1.7}}, "run_times": ["r²SCAN+rVV10 relaxation, perturbation theory with a field and Allen–Feldman sums in our DFT code (103 atoms): 1,144 s on 16 vCPUs (AMD EPYC)."]}